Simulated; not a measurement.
{"formula": "MgCu6Al2", "space_group": "C2/c", "property": "orbital make-up of the electronic states", "method": {"name": "r²SCAN, with Löwdin's projections of the states", "program": "our DFT code", "known_error": "In our tests on 61 crystals, our DFT code and VASP agreed within 0.05 eV on a centre and 1 point on a share nine times in ten, but another choice of orbitals often changes a share by 10 to 60% of itself, and typically moves a centre by 0.1 eV, or by 0.3 for an early metal's d and 0.7 for a metal's p."}, "notes": ["Our DFT code projects the states on free atoms' orbitals, made orthogonal by Löwdin's method, and our own script averages over energy, so counts and shares are approximate.", "A shell's centre is the mean energy of the middle 80% of its filled states, over all its element's atoms, and its marks are the means around their 10% and 90% points. Its count includes its share of the bonds, so a formally empty shell has one too.", "Energies are from the Fermi level, and states are counted down to −12 eV, or −17 for Al 3p. A shell may have gaps between its marks, so its centre is a mean and needn't be a level. Weight in a distant band can pull a mark far out, and the centre too.", "Densities of states are of both spins, and are converged to about 5%, except beside narrow peaks and in dips. Those at the Fermi level are averaged over about 0.1 eV, so beside a steep edge they take in its tail."], "caution": "Some of these results are doubtful; see the notes after them.", "structure": {"cell": {"a": 12.068, "b": 8.69, "c": 4.451, "beta": 97.95}, "sites": [["Mg", "4e", 0, 0.1211, 0.25], ["Cu", "8f", 0.0546, 0.3782, 0.5373], ["Cu", "8f", 0.1225, 0.1318, 0.801], ["Cu", "8f", 0.2283, 0.1227, 0.3564], ["Al", "8f", 0.1632, 0.3736, 0.0931]], "relaxed_in": "r²SCAN", "starting_structure": "a calculated one from the Alexandria database"}, "values": {"filled_shells": {"Cu 3d": {"electrons_per_atom": 9.8, "centre_eV": -3.63, "lower_mark_eV": -4.8, "upper_mark_eV": -2.6}, "Al 3p": {"electrons_per_atom": 2.8, "centre_eV": -4.19, "lower_mark_eV": -7.8, "upper_mark_eV": -0.8}}, "states_at_the_fermi_level_per_eV_per_atom": 0.25, "mean_states_per_eV_per_atom_in_ranges_from_the_fermi_level": {"−1.5 to 0 eV": 0.26, "−0.3 to 0 eV": 0.25, "0 to 0.3 eV": 0.25, "0 to 1.5 eV": 0.24}, "shares_at_the_fermi_level_percent": {"Al 3p": 30, "Cu 3d": 18, "the rest": 52}, "states_at_the_fermi_level_per_eV_per_atom_of_its_element": {"Cu 3d": 0.069, "Al 3p": 0.34}}, "ground_state": {"method": "r²SCAN", "program": "our DFT code", "energy_above_hull_meV_per_atom": 76, "magnetic_order": "none"}, "notes_on_the_results": {"notes": ["Within 1.5 eV of the Fermi level the density of states, per eV and atom and averaged over about 0.1 eV, is highest (0.31) at the lower end of that range. Within 1.5 eV of the Fermi level it is lowest (0.22) at +0.85 eV.", "The rest of the states lies in shells that aren't named, such as most elements' outer s, or in no orbital, as between the atoms. At the Fermi level it is so large that the named shells are a poor description. Most metals' empty p shells aren't projected on, so their neighbours' counts and shares take in part of that weight."]}, "run_times": {"this_property": ["Our DFT code, r²SCAN single point with density of states (18 atoms, 200 k-points, 1,500-point k-mesh for the density of states): 85 s on 16 vCPUs (Intel Xeon)."]}}